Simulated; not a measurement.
{"material": "amorphous SiO₂/largely crystalline HfO₂ with an oxide layer of 50% Be and 50% Ce", "family": "dipole layers between amorphous silica and largely crystalline hafnia", "design": {"dopant": "Be", "codopant": "Ce", "share": 50}, "added_cations_1e14_per_cm2": {"Be": 3.63, "Ce": 3.63}, "method": "Learned potentials made this structure. NEP89 quenched the two films, and PET-MAD relaxed them, and then, with every mass set to 25 u, melted the middle of the stack at 5000 K, held it at 3200 K for 4.5 ps, cooled it to 1400 K in 9 ps and then to 100 K, and relaxed it. r²SCAN at 500 eV (PAW, Γ point, dipole correction) then relaxed it for up to 12 steps, towards 0.12 eV/Å. Atoms tagged 0 stayed where the potentials put them, and those tagged 2 moved as one body. The undoped stacks' and crystalline oxides' values were calculated beforehand in the DFT code, with the same PAW files. A threshold shift is the vacuum step of a blank, which is the same stack with a layer of HfO₂, less this stack's.", "check_against_measurements": "This method missed its check: for six elements, differences between mean shifts were 0.32 V off, where 0.25 was allowed and predicting no change gives 0.44. That supports a large change's direction, and not its size. The other quantities are unchecked. No measured shift was compared for Be. No measured shift was compared for Ce.", "limits": "There is no silicon channel, gate metal or fixed charge, and the layer was put at the interface by hand. The potentials have no explicit long-range electrostatics. PET-MAD's energies favour large dipoles more than r²SCAN's do, so it probably exaggerates differences between layers. The slab's free faces can set its gap. The melt's height is fixed by an assumed volume for each oxide, which the added thickness mostly repeats.", "note": "This is one small glass. Its step scatters from glass to glass by 0.6 to 1.2 V, depending on the layer, so only the mean of many is a prediction. A state's shares are as the DFT code divides it among the atoms, and another division would give other shares.", "zero_of_the_shifts": "The blank only adds HfO₂ to HfO₂, which should shift nothing, yet its vacuum step lies 0.26 ± 0.05 V from that of the stack with no layer, for an unknown cause. So the zero of these shifts is unsure by about that much, and those from the blank were mostly more negative than the measured ones.", "threshold_shift_of_all_cells_V": {"mean": -0.338, "standard_error": 0.061, "cells": 125, "mean_from_the_stack_with_no_layer": -0.088}, "r2SCAN": {"vacuum_step_hafnia_less_silica_eV": -1.438, "slab_gap_eV": 1.54, "highest_filled_state_shares": {"O": 0.95, "Si": 0.0, "Hf": 0.04, "Ce": 0.0, "Be": 0.0}, "lowest_empty_state_shares": {"O": 0.03, "Si": 0.0, "Hf": 0.0, "Ce": 0.96, "Be": 0.0}, "threshold_shift_V": -0.154, "largest_force_left_eV_per_angstrom": 0.108, "dopants": {"Be": {"effective_coordination_number": 3.2, "oxygen_bond_angstrom": 1.57, "share_of_its_oxygens_on_Si": 0.36, "share_of_its_oxygens_on_Hf": 0.45}, "Ce": {"effective_coordination_number": 4.21, "oxygen_bond_angstrom": 2.164, "share_of_its_oxygens_on_Si": 0.61, "share_of_its_oxygens_on_Hf": 0.33}}, "Si_O_Si_bridges": 40, "oxygens_on_one_Si": 16, "O_O_bonds": 0}, "structure_from_the_learned_potentials": {"cell_angstrom": [10.5, 10.5, 28.0], "elements": "O O O Si O Si O Si O O O Si Si O Si O Si O O Si O O O Si Si O O O Si Si O Si O Si O Si O Si O Si O O Si O Si O O O O Si O O O O O O O O O O Si O Si O Si O O O O O Si O O O O O Hf O Hf Hf Hf Hf O O O O Hf O O Hf O O Hf O O Hf O O Hf O O O Hf O O O O Hf O Hf Hf O O O Hf O Hf O Hf O Hf O O Hf O O O O O O O O O O Hf Hf O Hf O Hf O O Hf O O Ce Be O O Be O O Be O O Ce O O Be O Ce O Ce O", "tags": "00010110010111000001011011011100011010101001101101001010110000110101000111112111221121212222221222112111212122122211121211122221211211212212211211111111111111111111", "positions_angstrom": [[5.747, 2.725, 7.385], [1.735, 3.892, 5.416], [0.318, 4.396, 7.563], [6.313, 2.982, 8.915], [6.294, 5.914, 7.245], [3.787, 4.389, 10.417], [2.476, 4.444, 9.417], [0.259, 4.372, 5.936], [9.318, 0.576, 5.155], [7.159, 1.814, 9.768], [5.131, 6.697, 5.149], [9.422, 9.1, 11.025], [0.95, 4.931, 9.0], [2.497, 8.835, 15.429], [8.843, 1.992, 5.815], [10.344, 5.91, 5.532], [7.461, 5.685, 8.347], [9.013, 8.357, 5.795], [1.593, 8.544, 7.519], [6.766, 8.079, 10.206], [6.5, 4.325, 5.194], [5.589, 8.917, 9.499], [9.581, 8.435, 12.45], [5.953, 2.95, 5.796], [1.377, 8.139, 9.11], [2.724, 1.079, 15.153], [3.918, 0.04, 8.382], [10.367, 4.309, 10.025], [7.378, 4.747, 15.429], [4.162, 8.937, 8.744], [9.634, 3.344, 5.325], [9.035, 6.769, 5.997], [1.346, 0.962, 8.187], [9.512, 4.184, 11.39], [2.364, 5.995, 13.745], [6.416, 5.857, 5.616], [0.284, 8.937, 10.064], [2.049, 9.017, 6.036], [8.73, 0.114, 11.523], [10.226, 0.905, 8.218], [6.963, 6.564, 9.599], [4.352, 7.884, 7.488], [3.193, 3.701, 6.144], [0.986, 6.561, 9.097], [3.244, 4.645, 13.37], [0.735, 9.336, 5.179], [2.895, 8.439, 9.66], [3.22, 3.896, 11.906], [9.304, 1.963, 7.384], [8.532, 1.474, 10.598], [8.743, 6.346, 7.569], [9.842, 10.011, 7.491], [9.009, 2.617, 11.644], [4.4, 3.028, 5.231], [8.23, 8.722, 9.986], [3.531, 5.275, 6.625], [4.99, 3.384, 9.796], [8.134, 4.988, 11.344], [7.236, 1.981, 5.48], [2.794, 10.474, 6.144], [9.833, 9.723, 5.891], [7.792, 6.409, 5.041], [1.728, 10.251, 15.194], [2.649, 3.626, 14.497], [3.943, 6.858, 6.252], [9.828, 1.206, 9.699], [7.516, 4.09, 8.664], [0.91, 10.366, 16.67], [2.828, 7.73, 5.438], [3.059, 2.506, 7.267], [2.815, 0.906, 7.496], [6.44, 7.838, 11.765], [2.272, 10.465, 19.042], [5.92, 0.036, 18.723], [6.28, 3.495, 15.501], [5.48, 8.404, 15.239], [0.542, 5.371, 22.528], [2.272, 7.754, 19.306], [9.471, 3.726, 17.596], [0.622, 1.142, 18.846], [2.294, 8.036, 21.424], [7.541, 5.372, 22.528], [8.907, 4.196, 15.682], [0.659, 2.548, 17.394], [7.543, 6.624, 20.945], [5.674, 2.505, 19.271], [9.292, 8.035, 21.427], [3.984, 2.402, 17.243], [7.54, 3.9, 21.141], [5.789, 2.784, 21.43], [0.541, 9.15, 21.141], [9.29, 4.224, 22.956], [7.543, 0.119, 22.534], [7.54, 1.373, 20.953], [6.97, 5.447, 16.873], [0.542, 0.118, 22.535], [5.796, 9.472, 22.956], [2.292, 4.222, 22.958], [2.337, 3.847, 17.706], [3.948, 10.316, 17.173], [7.544, 9.153, 21.137], [5.743, 7.706, 19.312], [7.429, 6.67, 18.73], [9.416, 2.468, 19.317], [5.787, 1.416, 22.907], [3.999, 4.993, 17.163], [2.29, 6.664, 22.896], [0.458, 6.475, 18.803], [5.792, 6.667, 22.898], [4.04, 5.372, 22.526], [5.716, 3.792, 17.602], [4.038, 3.898, 21.138], [9.29, 9.47, 22.959], [9.293, 1.414, 22.907], [6.005, 9.697, 16.758], [9.242, 7.732, 19.274], [2.323, 8.957, 17.627], [2.289, 1.412, 22.909], [9.276, 9.133, 17.072], [5.789, 4.226, 22.952], [4.11, 1.079, 18.874], [2.277, 5.25, 19.104], [10.462, 4.609, 12.589], [2.29, 2.781, 21.433], [0.541, 6.623, 20.943], [4.042, 6.624, 20.943], [2.294, 9.47, 22.954], [7.604, 2.817, 17.632], [9.294, 6.665, 22.9], [9.487, 10.477, 18.696], [2.378, 2.527, 19.3], [0.541, 1.372, 20.951], [10.123, 6.899, 14.631], [0.892, 10.302, 13.846], [9.29, 2.784, 21.432], [4.099, 6.373, 18.879], [4.039, 1.373, 20.951], [5.794, 8.036, 21.424], [5.812, 5.207, 19.044], [4.044, 0.119, 22.534], [4.046, 9.152, 21.14], [9.181, 5.302, 18.739], [7.664, 1.161, 18.773], [0.542, 3.898, 21.141], [0.51, 7.912, 17.389], [4.023, 7.076, 15.146], [9.639, 8.212, 13.983], [7.519, 8.143, 17.28], [0.372, 2.409, 14.454], [4.038, 1.124, 16.103], [3.857, 7.619, 17.31], [0.713, 5.047, 17.103], [1.889, 2.306, 14.578], [9.219, 9.31, 15.065], [7.345, 5.627, 14.114], [0.34, 5.082, 14.568], [5.537, 0.903, 15.65], [4.583, 5.729, 10.774], [6.51, 1.971, 15.117], [4.718, 5.251, 13.72], [6.35, 5.762, 12.145], [7.709, 1.62, 14.257], [9.485, 0.87, 13.835], [7.782, 0.169, 16.94]]}, "structure_after_r2SCAN": {"cell_angstrom": [10.5, 10.5, 28.0], "elements": "O O O Si O Si O Si O O O Si Si O Si O Si O O Si O O O Si Si O O O Si Si O Si O Si O Si O Si O Si O O Si O Si O O O O Si O O O O O O O O O O Si O Si O Si O O O O O Si O O O O O Hf O Hf Hf Hf Hf O O O O Hf O O Hf O O Hf O O Hf O O Hf O O O Hf O O O O Hf O Hf Hf O O O Hf O Hf O Hf O Hf O O Hf O O O O O O O O O O Hf Hf O Hf O Hf O O Hf O O Ce Be O O Be O O Be O O Ce O O Be O Ce O Ce O", "tags": "00010110010111000001011011011100011010101001101101001010110000110101000111112111221121212222221222112111212122122211121211122221211211212212211211111111111111111111", "positions_angstrom": [[5.747, 2.725, 7.385], [1.735, 3.892, 5.416], [0.318, 4.396, 7.563], [6.329, 2.97, 8.904], [6.294, 5.914, 7.245], [3.778, 4.362, 10.375], [2.488, 4.418, 9.364], [0.259, 4.372, 5.936], [9.318, 0.576, 5.155], [7.157, 1.781, 9.741], [5.131, 6.697, 5.149], [9.406, 9.041, 10.972], [0.96, 4.914, 8.985], [2.457, 8.686, 15.228], [8.843, 1.992, 5.815], [10.344, 5.91, 5.532], [7.461, 5.685, 8.347], [9.013, 8.357, 5.795], [1.593, 8.544, 7.519], [6.743, 8.056, 10.201], [6.5, 4.325, 5.194], [5.575, 8.912, 9.504], [9.542, 8.305, 12.359], [5.953, 2.95, 5.796], [1.382, 8.12, 9.1], [2.691, 0.922, 15.03], [3.918, 0.04, 8.382], [10.386, 4.251, 9.985], [7.336, 4.596, 15.321], [4.154, 8.936, 8.739], [9.634, 3.344, 5.325], [9.035, 6.769, 5.997], [1.346, 0.962, 8.187], [9.543, 4.121, 11.351], [2.362, 5.876, 13.669], [6.416, 5.857, 5.616], [0.274, 8.921, 10.029], [2.049, 9.017, 6.036], [8.718, 0.052, 11.486], [10.226, 0.905, 8.218], [6.932, 6.534, 9.606], [4.352, 7.884, 7.488], [3.193, 3.701, 6.144], [0.996, 6.541, 9.097], [3.224, 4.508, 13.302], [0.735, 9.336, 5.179], [2.893, 8.433, 9.659], [3.208, 3.797, 11.83], [9.304, 1.963, 7.384], [8.522, 1.427, 10.583], [8.743, 6.346, 7.569], [9.842, 10.011, 7.491], [8.978, 2.583, 11.61], [4.4, 3.028, 5.231], [8.206, 8.683, 9.938], [3.531, 5.275, 6.625], [5.022, 3.388, 9.797], [8.205, 4.989, 11.321], [7.236, 1.981, 5.48], [2.794, 10.474, 6.144], [9.833, 9.723, 5.891], [7.792, 6.409, 5.041], [1.68, 10.109, 15.047], [2.62, 3.49, 14.418], [3.943, 6.858, 6.252], [9.831, 1.178, 9.702], [7.516, 4.09, 8.664], [0.896, 10.166, 16.538], [2.828, 7.73, 5.438], [3.059, 2.506, 7.267], [2.815, 0.906, 7.496], [6.426, 7.797, 11.756], [2.272, 10.188, 18.875], [5.929, -0.216, 18.532], [6.24, 3.349, 15.364], [5.506, 8.284, 15.017], [0.535, 5.071, 22.36], [2.291, 7.486, 19.121], [9.451, 3.48, 17.451], [0.621, 0.874, 18.674], [2.286, 7.735, 21.255], [7.534, 5.072, 22.36], [8.861, 4.035, 15.556], [0.637, 2.312, 17.246], [7.535, 6.324, 20.776], [5.68, 2.222, 19.112], [9.284, 7.735, 21.258], [3.971, 2.14, 17.106], [7.532, 3.6, 20.972], [5.781, 2.484, 21.262], [0.533, 8.85, 20.972], [9.283, 3.924, 22.787], [7.536, -0.181, 22.366], [7.532, 1.073, 20.784], [6.935, 5.265, 16.77], [0.534, -0.182, 22.366], [5.789, 9.172, 22.788], [2.284, 3.922, 22.79], [2.324, 3.587, 17.58], [3.955, 10.062, 16.986], [7.537, 8.853, 20.969], [5.706, 7.448, 19.127], [7.404, 6.423, 18.571], [9.406, 2.205, 19.149], [5.779, 1.116, 22.738], [3.99, 4.7, 17.096], [2.282, 6.364, 22.728], [0.453, 6.22, 18.636], [5.784, 6.367, 22.73], [4.033, 5.071, 22.358], [5.7, 3.547, 17.482], [4.031, 3.598, 20.97], [9.282, 9.17, 22.79], [9.286, 1.114, 22.738], [6.034, 9.519, 16.57], [9.234, 7.474, 19.089], [2.321, 8.705, 17.449], [2.281, 1.112, 22.741], [9.264, 8.883, 16.956], [5.781, 3.926, 22.784], [4.101, 0.8, 18.709], [2.244, 4.98, 18.974], [10.546, 4.479, 12.527], [2.282, 2.481, 21.265], [0.534, 6.323, 20.775], [4.034, 6.324, 20.775], [2.286, 9.169, 22.785], [7.595, 2.583, 17.465], [9.286, 6.365, 22.732], [9.472, 10.218, 18.558], [2.366, 2.242, 19.139], [0.534, 1.071, 20.783], [10.047, 6.749, 14.551], [0.845, 10.172, 13.7], [9.282, 2.483, 21.264], [4.08, 6.117, 18.694], [4.031, 1.072, 20.783], [5.787, 7.735, 21.256], [5.807, 4.943, 18.928], [4.036, -0.181, 22.366], [4.039, 8.851, 20.972], [9.171, 5.05, 18.584], [7.662, 0.927, 18.611], [0.534, 3.598, 20.973], [0.514, 7.679, 17.23], [3.984, 7.035, 14.855], [9.607, 8.069, 13.883], [7.496, 7.942, 17.135], [0.336, 2.271, 14.416], [4.028, 0.918, 15.964], [3.796, 7.32, 17.054], [0.703, 4.816, 16.962], [1.855, 2.167, 14.493], [9.203, 9.149, 14.962], [7.293, 5.542, 14.05], [0.307, 4.936, 14.526], [5.531, 0.747, 15.502], [4.531, 5.716, 10.767], [6.456, 1.836, 14.94], [4.7, 5.111, 13.635], [6.364, 5.695, 12.073], [7.611, 1.538, 14.014], [9.416, 0.736, 13.815], [7.812, -0.02, 16.758]]}, "run_times": ["melt and quench of 2 cells with the learned potential PET-MAD, 64 runs (164 atoms): 2,115 to 5,025 s each on 4 vCPUs (AMD EPYC, Intel Xeon).", "r²SCAN relaxation, 128 runs (164 atoms): 393 to 2,494 s each on 16 vCPUs (AMD EPYC, Intel Xeon).", "HSE06 single point, 4 runs (164 atoms): 397 to 763 s each on 16 vCPUs (AMD EPYC)."]}